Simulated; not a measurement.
{"formula": "Li4Ra3P4", "space_group": "Immm", "property": "relaxed structure and formation energy", "method": {"name": "r²SCAN", "program": "dft", "known_error": "On compounds other than oxides and halides in our tests, it missed measured formation enthalpies by 0.06 eV per atom and volumes by 1.6% on average."}, "notes": ["A learned potential took the relaxation's first steps, and DFT finished it. No distortion of lower symmetry was looked for, except any that an order of spins or orbitals brings, so the crystal may be unstable against one.", "The values with spin–orbit coupling rest on a further run, with no atom moved. All the others leave it out.", "The hull is built from a list of measured and predicted phases of these elements, in the same method. Most of those were relaxed by a learned potential and then loosely by DFT, which in a few left the potential's cell as it was.", "A label such as Ra1 counts that element's sites, in the structure's order.", "The formation energy is relative to bcc Li, bcc Ra and black P (measured enthalpies usually start from red P or else from white P, which lies higher).", "Our list of phases has no other structure of this formula, so none was compared.", "Nearly all the compounds of Ra from which the hull is built are copies of like elements' compounds, so a missing competing phase is likelier than usual.", "Radium has no stable isotope, so this crystal is radioactive."], "caution": "Some of these results are doubtful; see the notes after them.", "values": {"formation_energy_eV_per_atom": -0.937, "energy_above_hull_meV_per_atom": 16, "cohesive_energy_eV_per_atom": 3.14, "band_gap_eV": 0.66, "gap_is_direct": true, "least_direct_gap_eV": 0.66, "density_g_per_cm3": 5.13, "volume_Å3_per_atom": 24.42, "magnetic_order": "none", "formation_energy_with_spin_orbit_eV_per_atom": -0.94, "band_gap_with_spin_orbit_eV": 0.66, "least_direct_gap_with_spin_orbit_eV": 0.66, "dimensions_of_bonding": 3, "is_polar": false, "nearest_neighbours_Å": {"P–P": 2.26, "Li–P": 2.74, "Li–Ra": 3.29, "Ra–P": 3.33}, "neighbours": {"Li": "4 P (3 at 2.74 and 1 at 3.18 Å), 3 Li (1 at 2.74 and 2 at 3.23 Å) and 3 Ra (1 at 3.29 and 2 at 3.33 Å) [LiP₄ tetrahedron, uneven bonds, angles 107 to 117°]", "Ra1": "6 P (4 at 3.37 and 2 at 3.44 Å), 8 Li at 4.04 Å and 4 Ra at 4.13 Å [RaP₆ octahedron]", "Ra2": "6 Li (2 at 3.29 and 4 at 3.33 Å), 8 P (4 at 3.33, 2 at 3.46 and 2 at 3.81 Å) and 3 Ra (2 at 4.13 and 1 at 4.17 Å)", "P1": "1 P at 2.26 Å, 2 Li at 3.18 Å and 6 Ra (4 at 3.33 and 2 at 3.37 Å)", "P2": "6 Li at 2.74 Å and 5 Ra (1 at 3.44, 2 at 3.46 and 2 at 3.81 Å)"}, "lowest_mixture_of_other_formulas": [{"formula": "Li4RaP2", "space_group": "R-3m", "share_of_atoms": 0.424, "formation_energy_eV_per_atom": -0.887, "structure_is_by_analogy": true}, {"formula": "LiRaP", "space_group": "P6_3/mmc", "share_of_atoms": 0.364, "formation_energy_eV_per_atom": -0.986, "structure_is_by_analogy": true}, {"formula": "Ra3P4", "space_group": "Fdd2", "share_of_atoms": 0.212, "formation_energy_eV_per_atom": -1.027, "structure_is_by_analogy": true}], "energy_above_that_mixture_meV_per_atom": 16}, "structure": {"cell": {"a": 4.669, "b": 7.126, "c": 16.146}, "sites": [["Li", "8l", 0, 0.3076, 0.3143], ["Ra", "2a", 0, 0, 0], ["Ra", "4j", 0.5, 0, 0.3709], ["P", "4h", 0, 0.1588, 0.5], ["P", "4i", 0, 0, 0.2128]], "relaxed_in": "r²SCAN", "before_relaxation": {"source": "a guess, made by putting other elements into another crystal's structure, with its cell estimated from like compounds, by learned potentials and a fit to DFT's volumes", "space_group": "Immm", "cell": {"a": 4.722, "b": 7.211, "c": 16.005}, "sites": [["Li", "8l", 0, 0.3061, 0.319], ["Ra", "2a", 0, 0, 0], ["Ra", "4j", 0.5, 0, 0.3705], ["P", "4h", 0, 0.1558, 0.5], ["P", "4i", 0, 0, 0.2126]]}}, "notes_on_the_results": {"notes": ["With a gap as narrow as this crystal's, r²SCAN can put the wrong valley lowest, as it does in Ge.", "Through its 4 P, Li shares faces with 3 Ra, edges with 3 Li and 2 Ra, and corners with 10 Li (Li–P–Li 106 to 162°) and 8 Ra. Through its 6 P, Ra1 shares faces with 4 Ra, edges with 8 Li and 2 Ra, and corners with 4 Li and 12 Ra (Ra–P–Ra 137 to 138°). Through its 8 P, Ra2 shares faces with 6 Li and 5 Ra, edges with 6 Ra, and corners with 14 Li and 8 Ra.", "The relaxed crystal is itself among the listed phases, one built by analogy with a form of Li₄Ba₃As₄.", "No moments survive from a start with parallel spins.", "The band gap is direct, at a point near k = (0, 0.49, 0.05). Here k is in the reciprocal axes of the conventional cell.", "At its size, the gap in r²SCAN is typically 20 to 40% too narrow, by our tests, and can be under half the real one."]}, "run_times": {"relaxation_and_ground_state": ["The learned potential PET-MAD, first guess at the structure, which DFT may not use (11 atoms): 13 s on 4 vCPUs (AMD EPYC).", "r²SCAN single point, 3 runs (11 atoms): from 21 s (48 k-points, spin-polarised) to 29 s (160 k-points) on 4 vCPUs, summing to 72 s.", "r²SCAN relaxation (11 atoms, 64 k-points, 6 steps): 75 s on 4 vCPUs (Intel Xeon).", "r²SCAN single point with band energies (11 atoms, 96 k-points, bands at 109 k-points): 17 s on 16 vCPUs (Intel Xeon).", "r²SCAN single point with band energies, 3 runs (11 atoms, 96 k-points): from 20 s (bands at 11 k-points) to 26 s (bands at 22 k-points) on 4 vCPUs (Intel Xeon), summing to 72 s.", "r²SCAN+SOC single point with band energies (11 atoms, 48 k-points, bands at 10 k-points): 30 s on 16 vCPUs (Intel Xeon).", "Together these used 28 vCPU-minutes."]}}